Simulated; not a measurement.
{"material": "amorphous Al₆₅Ca₁₉B₁₆ oxynitride with 5% N", "nominal_atomic_percent": {"Al": 27.42, "B": 6.75, "Ca": 8.01, "N": 2.89, "O": 54.93}, "how_its_cells_were_made": "The learned potential PET-MAD-S 1.6 cooled 6 melts of about 102 atoms (starting temperature 3300 to 3900 K) at 91 to 110 K/ps, with its pressure corrected to DFT's, to 45% of their starting temperature, and then to 300 K in a few ps. VASP, in r²SCAN+rVV10 without spin, then relaxed each glass's atoms and volume at 0 K. Springs kept the hot anions from pairing. So fast a quench leaves more disorder than a real glass has, and the composition may really crystallise or unmix.", "cell": "Number 2 of 6. One cell's values scatter about the glass's.", "atoms_in_the_cell": {"Al": 28, "B": 7, "Ca": 8, "N": 3, "O": 56}, "structure": {"method": "A learned potential's quench, last relaxed in r²SCAN+rVV10 by our DFT code.", "cubic_cell_side_angstrom": 10.545, "positions_angstrom": {"Al": [[0.26, 2.28, 2.5], [10.18, 10.48, 0.38], [1.54, 9.93, 8.63], [1.0, 5.47, 1.63], [8.23, 7.43, 8.17], [7.14, 0.57, 0.49], [8.03, 6.7, 5.33], [4.55, 10.38, 2.41], [1.07, 6.83, 9.52], [9.11, 5.35, 10.36], [0.72, 6.83, 4.5], [0.09, 7.64, 7.07], [3.79, 0.6, 0.04], [3.22, 7.75, 6.61], [6.82, 7.6, 10.49], [9.1, 4.92, 3.06], [0.42, 2.96, 10.36], [5.9, 2.39, 8.97], [3.5, 5.13, 5.37], [1.76, 9.29, 2.51], [3.62, 6.91, 1.39], [6.61, 6.08, 2.52], [3.74, 8.13, 9.53], [8.08, 1.36, 3.24], [0.93, 3.63, 4.57], [6.34, 3.97, 4.05], [4.33, 7.76, 3.82], [7.06, 3.54, 1.04]], "B": [[3.14, 10.52, 6.41], [3.22, 2.84, 9.79], [2.83, 4.85, 8.35], [7.32, 2.43, 6.86], [2.68, 1.25, 3.63], [9.76, 2.29, 6.4], [6.75, 9.16, 3.86]], "Ca": [[0.24, 10.31, 5.04], [8.46, 10.48, 8.11], [2.37, 2.36, 7.22], [3.7, 3.55, 2.4], [5.77, 5.35, 8.35], [9.83, 4.76, 7.41], [5.59, 0.77, 5.13], [9.16, 8.59, 2.43]], "N": [[1.84, 2.41, 3.6], [7.58, 5.42, 4.01], [5.34, 9.27, 3.66]], "O": [[7.45, 8.1, 4.41], [3.09, 10.17, 1.44], [3.21, 9.87, 9.39], [1.63, 5.46, 8.5], [4.02, 7.22, 8.07], [8.58, 3.04, 6.58], [0.49, 9.31, 1.31], [9.97, 3.55, 3.65], [4.02, 6.82, 5.3], [9.79, 1.02, 3.32], [1.54, 7.52, 6.02], [9.84, 6.47, 5.62], [8.47, 4.65, 1.37], [4.06, 1.33, 3.3], [3.78, 9.35, 6.23], [7.66, 6.18, 9.66], [0.06, 6.23, 0.32], [7.03, 2.39, 4.2], [5.02, 7.56, 0.12], [1.8, 5.17, 4.72], [7.04, 1.16, 9.43], [3.39, 2.33, 0.56], [9.71, 3.9, 9.53], [3.67, 1.15, 6.04], [2.93, 7.95, 2.75], [2.71, 5.46, 1.77], [6.03, 4.28, 2.26], [0.06, 10.54, 9.25], [7.29, 8.6, 9.12], [9.9, 6.68, 8.48], [8.5, 10.05, 0.69], [7.44, 6.38, 6.96], [2.14, 10.53, 3.8], [6.38, 3.25, 7.46], [3.34, 4.6, 7.06], [0.37, 3.13, 6.2], [5.44, 0.22, 0.89], [7.09, 1.13, 6.7], [4.17, 1.88, 9.02], [7.44, 7.29, 1.56], [0.5, 8.46, 3.77], [1.28, 8.22, 8.39], [7.52, 10.26, 3.51], [9.18, 8.62, 7.04], [3.56, 4.26, 9.38], [1.82, 2.61, 9.35], [7.55, 1.93, 1.59], [10.48, 6.05, 2.97], [6.25, 3.7, 10.09], [4.97, 6.61, 2.66], [4.69, 4.14, 4.61], [0.0, 1.58, 0.84], [1.87, 0.05, 7.02], [2.52, 7.33, 10.51], [0.69, 3.78, 1.37], [9.85, 1.01, 6.58]]}}, "density": {"method": "The volume that VASP's r²SCAN+rVV10 gave after the learned potential's quench.", "known_error": "It was 4% from the measured density (root mean square) in 45 oxide glasses and dense films.", "g_per_cm3": 2.96}, "thermal_conductivity": {"method": "Calculated by the harmonic theory of Allen and Feldman, in r²SCAN+rVV10 without spin, by our plane-wave PAW DFT code. That relaxed the cell's atoms again at its volume, to 0.003 eV/Å, and found its force constants by perturbation theory, at 500 eV and Γ. They were interpolated to 4×4×4 wavevectors, with the long-ranged forces of the Born charges. A mode's diffusivity sums its couplings to the others by the heat flux, and we gave that sum's delta function a Gaussian's standard deviation of 1.4 meV, which is four spacings of the lower half of the modes. The modes have Bose–Einstein statistics, and the structure is frozen at every temperature. Anharmonicity, the long free paths of sound waves, any electrons' heat and a film's interfaces are left out.", "known_error": "It usually reads low, and it failed its check on films. For about 55 bulk oxide glasses at room temperature, it gave a median 0.8 of the measured value, and 0.65 to 1.1 for eight in ten. About a quarter of those were measured as diffusivities, which we multiplied by our own heat capacities. For 19 oxide and nitride films the median was 0.8 too, but that range was 0.5 to 1.6, and it predicted the changes between one laboratory's films no better than assuming none. In–Zn and In–Ga–Zn oxides read 0.45 to 0.75, and no oxide of Hf or Zr could be checked. Other temperatures are nearly unchecked, and the cold values can be much lower still, as Si₃N₄'s was at 100 K.", "at_300_k_w_per_m_k": 1.14, "along_x_y_and_z_at_300_k_w_per_m_k": [1.21, 1.08, 1.14], "by_temperature_w_per_m_k": {"100 K": 0.504, "150 K": 0.748, "200 K": 0.925, "250 K": 1.05, "300 K": 1.14, "400 K": 1.26, "500 K": 1.33, "600 K": 1.37}}, "dielectric_response": {"method": "Perturbation theory in r²SCAN+rVV10 by our DFT code, on a shifted 2×2×2 mesh, with the ions' part from the harmonic modes at Γ. One soft mode can dominate that part in a cell.", "known_error": "These weren't themselves checked against measurements. In 356 oxide cells both constants were a median 2% above those of a method in VASP, whose static constant erred by about 25% against measured oxides. That one was 1.6 to 1.8 times too high for five of nine films with much La or Zr, and only 0.4 to 0.6 of the four highest measured constants, those of Nb₂O₅, SrTa₂O₆, LaLuO₃ and a bismuth borate.", "electronic_dielectric_constant": 2.84, "static_dielectric_constant": 9.03, "mean_born_charges_e": {"Al": 2.67, "B": 2.15, "Ca": 2.39, "N": -2.1, "O": -1.83}}, "run_times": ["r²SCAN+rVV10 relaxation, perturbation theory with a field and Allen–Feldman sums in our DFT code (102 atoms): 403 s on 16 vCPUs (AMD EPYC)."]}